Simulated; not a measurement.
{"formula": "Hf(H2PO4)(PO4)·2H2O", "space_group": "P2_1", "property": "large polarons", "method": {"name": "r²SCAN+rVV10, by Fröhlich's model and Feynman's solution of it, from the band masses, the Born charges and the vibrations at Γ, with the response to a field in r²SCAN", "program": "dft", "known_error": "In our tests on six simple semiconductors and halides, the electrons' coupling lay within 20% of the value that follows from measurements in five (listed by Devreese, arXiv:cond-mat/0004497) and was half of it in CuCl (whose measured phonon we took from memory), and holes, edges of d or f bands and compounds of Pb, Bi or Po weren't tested."}, "notes": ["Spin–orbit coupling is left out. Where an edge is made of the levels of Hf, other than s levels, it can change that carrier's mass severalfold, and the other values change with the mass.", "Masses are in electron masses, at the polar phonons' energy from each band edge, and α is the Fröhlich coupling. The model leaves out short-range forces, which can trap a carrier whatever its α.", "Here k is in the reciprocal vectors of the cell that is given.", "The remaining notes are on the crystal's structure and ground state.", "The gap in r²SCAN+rVV10 is typically 20 to 30% too narrow, by our tests."], "structure": {"cell": {"a": 5.355, "b": 6.568, "c": 12.217, "beta": 100.97}, "sites": [["Hf", "2a", 0.1819, -0.0028, 0.3701], ["H", "2a", -0.0567, 0.1453, 0.9717], ["H", "2a", 0.0057, 0.0756, 0.0953], ["H", "2a", 0.1091, 0.4045, 0.1289], ["H", "2a", 0.168, 0.5719, 0.2223], ["H", "2a", 0.3554, 0.074, 0.0399], ["H", "2a", 0.5158, 0.9059, 0.8141], ["P", "2a", 0.2453, 0.4961, 0.4421], ["P", "2a", 0.3802, 0.5879, 0.8069], ["O", "2a", 0.0827, 0.5003, 0.5322], ["O", "2a", 0.1129, 0.5022, 0.7727], ["O", "2a", 0.0661, 0.1637, 0.0418], ["O", "2a", 0.1855, 0.6821, 0.3651], ["O", "2a", 0.186, 0.3077, 0.3689], ["O", "2a", 0.2131, 0.5244, 0.1529], ["O", "2a", 0.3548, 0.8238, 0.7952], ["O", "2a", 0.4655, 0.5287, 0.9324], ["O", "2a", 0.4298, 0.0042, 0.259], ["O", "2a", 0.4733, -0.0029, 0.5027]], "relaxed_in": "r²SCAN+rVV10", "starting_structure": "a calculated one from the Materials Project"}, "values": {"electron_frohlich_coupling": null, "electron_polaron_binding_meV": null, "electron_polaron_mass_m_e": null, "hole_frohlich_coupling": null, "hole_polaron_binding_meV": null, "hole_polaron_mass_m_e": null, "mean_longitudinal_polar_phonon_meV": 68}, "ground_state": {"method": "r²SCAN+rVV10", "program": "dft", "energy_above_hull_meV_per_atom": 12, "magnetic_order": "none"}, "notes_on_the_results": {"notes": ["ε∞ is 2.46 and ε₀ is 6.81, and 1/ε∞ − 1/ε₀, as a mean over directions, is 0.260. The longitudinal polar modes that screen most lie between 24 and 154 meV. One mean stands for them only roughly.", "Electrons, at a point near k = (0, 0.27, 0.5): the conductivity mass is 3.4, and α uses ⟨√m⟩² = 5.0. Summed over the polar modes, α is 9.21, and with a mean phonon of 67 meV the length √(ħ/2mω) is 3.4 Å. The polaron is bound by 792 meV, and its mass is 1800. With the band's anisotropy, the coupling is taken to add to the polaron's mass as α = 13.71 would in a round band. By direction and band, the masses run from about 2.0 to 26 or more, so one mass stands for them only roughly. The polaron's binding and mass are unsure, since so strongly coupled a carrier may well trap itself and hop, which a large polaron's model doesn't describe. None of these numbers for the electrons counts as a value, since in r²SCAN+rVV10 another valley at Γ, or a flat stretch of the band, lies within 0.05 eV of their edge, and the model leaves that out.", "Holes, at the zone-boundary point k = (0, 0, 0.5): their bands are flat in some direction, so they have no mass, and the model doesn't apply."]}, "run_times": {"this_property": ["r²SCAN+rVV10 finite-difference Γ-point phonons with their ground state (38 atoms, 24 k-points): 18 min on 16 vCPUs (Intel Xeon).", "r²SCAN DFPT permittivity and Born charges with their ground state (38 atoms, 24 k-points, further k-points of its own for the field's response): 56 s on 16 vCPUs (Intel Xeon).", "r²SCAN+rVV10 single point with band energies, 7 runs (38 atoms, 24 k-points): from 14 s (bands at 5 k-points) to 93 s (bands at 105 k-points) on 16 vCPUs, summing to 3.9 min.", "Together these used 6.0 vCPU-hours."]}}